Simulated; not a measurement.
{"series": "Ions by the loss of hfac from Ir(hfac)(C2H4)ₙ, in the gas", "what_changes": "the number of C2H4 ligands, n", "about": "These values are gathered from the members' own records, and the series may have further members that aren't given here. A pair of members is compared in the methods that have both. The methods disagree on it if two put it in opposite orders, each by more than any stated margin, and it's otherwise too close to tell if one is within that margin. Signs are counted likewise. A percentage is null where the mean size is within the margin. Agreement between methods doesn't show that they're right.", "quantities": [{"quantity": "the threshold at 0 K of dissociative attachment, with the electron on what is lost, in eV", "methods_and_checks": ["A threshold is the least energy that an electron has to bring for the parts at rest, with no barrier or resonance calculated, and a negative one means that the step gives out energy. Single points in PySCF, in a triple-zeta basis with diffuse functions (quadruple zeta for CCSD(T)), on ωB97X-D3(BJ) structures, with a shared spin–orbit shift and, unless the value is vertical, zero-point energy. A member may never have been made. Each ion has the lowest form that any start reached. Other isomers weren't searched for, and may lie lower. Thresholds of attachment aren't checked against measurements."], "members": [{"member": "e⁻ + Ir(hfac) → Ir + hfac⁻", "note": "The spin–orbit shift, which is only rough for a transition metal's ions, is 0.36 eV for this value.", "ωB97M-V": -0.65, "PBE0-D3(BJ)": -0.54, "r²SCAN-D4": -0.27, "B2GP-PLYP-D3(BJ)": -0.44}, {"member": "e⁻ + Ir(hfac)(C2H4) → Ir(C2H4) + hfac⁻", "ωB97M-V": -0.09, "PBE0-D3(BJ)": -0.01, "r²SCAN-D4": 0.11, "B2GP-PLYP-D3(BJ)": -0.05}, {"member": "e⁻ + Ir(hfac)(C2H4)2 → Ir(C2H4)2 + hfac⁻", "ωB97M-V": 0.0, "PBE0-D3(BJ)": 0.06, "r²SCAN-D4": 0.12, "B2GP-PLYP-D3(BJ)": 0.23}], "agreement": {"margin": 0.05, "all methods": {"on_each_member's_sign": {"agree": 1, "disagree": 1, "too_close_to_tell": 1}, "on_each_pair's_order": {"agree": 2, "disagree": 0, "too_close_to_tell": 1}}, "PBE0-D3(BJ) against ωB97M-V": {"on_each_member's_sign": {"agree": 1, "disagree": 0, "too_close_to_tell": 2}, "on_each_pair's_order": {"agree": 3, "disagree": 0}, "mean_difference": 0.0833, "mean_absolute_difference_as_percent_of_the_mean_size": 33.8, "mean_absolute_difference_in_changes_between_members_as_percent_of_their_mean_size": 7.7}, "r²SCAN-D4 against ωB97M-V": {"on_each_member's_sign": {"agree": 1, "disagree": 1, "too_close_to_tell": 1}, "on_each_pair's_order": {"agree": 2, "disagree": 0, "too_close_to_tell": 1}, "mean_difference": 0.233, "mean_absolute_difference_as_percent_of_the_mean_size": 94.6, "mean_absolute_difference_in_changes_between_members_as_percent_of_their_mean_size": 40.0}, "B2GP-PLYP-D3(BJ) against ωB97M-V": {"on_each_member's_sign": {"agree": 1, "disagree": 0, "too_close_to_tell": 2}, "on_each_pair's_order": {"agree": 3, "disagree": 0}, "mean_difference": 0.16, "mean_absolute_difference_as_percent_of_the_mean_size": 64.9, "mean_absolute_difference_in_changes_between_members_as_percent_of_their_mean_size": 29.2}}}, {"quantity": "the threshold at 0 K of dissociative ionisation, in eV", "methods_and_checks": ["A threshold is the least energy that an electron has to bring for the parts at rest, with no barrier or resonance calculated, and a negative one means that the step gives out energy. Single points in PySCF, in a triple-zeta basis with diffuse functions (quadruple zeta for CCSD(T)), on ωB97X-D3(BJ) structures, with a shared spin–orbit shift and, unless the value is vertical, zero-point energy. A member may never have been made. Each ion has the lowest form that any start reached. Other isomers weren't searched for, and may lie lower. The check that follows covers only the members that are marked as within it. On 16 measured thresholds of dissociative ionisation (of halomethanes, three hydrides and three carbonyls), ωB97M-V is off by a mean of 0.25 eV (2.1%), which passes the limit of 3% that was set beforehand, as do its trends."], "members": [{"member": "e⁻ + Ir(hfac) → Ir⁺ + hfac + 2 e⁻", "note": "The methods disagree on the spin of Ir⁺: the triplet is lower in ωB97M-V, by up to 0.13 eV. The relaxed Ir⁺ is taken as the quintet in every method. The spin–orbit shift, which is only rough for a transition metal's ions, is 0.30 eV for this value.", "ωB97M-V": 12.21, "PBE0-D3(BJ)": 12.3, "r²SCAN-D4": 12.59, "B2GP-PLYP-D3(BJ)": 12.54}, {"member": "e⁻ + Ir(hfac)(C2H4) → Ir(C2H4)⁺ + hfac + 2 e⁻", "ωB97M-V": 11.36, "PBE0-D3(BJ)": 11.46, "r²SCAN-D4": 11.68, "B2GP-PLYP-D3(BJ)": 11.77}, {"member": "e⁻ + Ir(hfac)(C2H4)2 → Ir(C2H4)2⁺ + hfac + 2 e⁻", "note": "The triplet of Ir(C2H4)2⁺ lies too close to its singlet to be sure of its spin.", "ωB97M-V": 11.59, "PBE0-D3(BJ)": 11.49, "r²SCAN-D4": 11.6, "B2GP-PLYP-D3(BJ)": 11.82}], "agreement": {"margin": 0.05, "all methods": {"on_each_member's_sign": {"agree": 3, "disagree": 0}, "on_each_pair's_order": {"agree": 2, "disagree": 1}}, "PBE0-D3(BJ) against ωB97M-V": {"on_each_member's_sign": {"agree": 3, "disagree": 0}, "on_each_pair's_order": {"agree": 2, "disagree": 0, "too_close_to_tell": 1}, "mean_difference": 0.03, "mean_absolute_difference_as_percent_of_the_mean_size": 0.8, "mean_absolute_difference_in_changes_between_members_as_percent_of_their_mean_size": 23.5}, "r²SCAN-D4 against ωB97M-V": {"on_each_member's_sign": {"agree": 3, "disagree": 0}, "on_each_pair's_order": {"agree": 2, "disagree": 1}, "mean_difference": 0.237, "mean_absolute_difference_as_percent_of_the_mean_size": 2.0, "mean_absolute_difference_in_changes_between_members_as_percent_of_their_mean_size": 43.5}, "B2GP-PLYP-D3(BJ) against ωB97M-V": {"on_each_member's_sign": {"agree": 3, "disagree": 0}, "on_each_pair's_order": {"agree": 2, "disagree": 0, "too_close_to_tell": 1}, "mean_difference": 0.323, "mean_absolute_difference_as_percent_of_the_mean_size": 2.8, "mean_absolute_difference_in_changes_between_members_as_percent_of_their_mean_size": 21.2}}}, {"quantity": "the threshold at 0 K of dissociative attachment, with the electron on what remains, in eV", "methods_and_checks": ["A threshold is the least energy that an electron has to bring for the parts at rest, with no barrier or resonance calculated, and a negative one means that the step gives out energy. Single points in PySCF, in a triple-zeta basis with diffuse functions (quadruple zeta for CCSD(T)), on ωB97X-D3(BJ) structures, with a shared spin–orbit shift and, unless the value is vertical, zero-point energy. A member may never have been made. Each ion has the lowest form that any start reached. Other isomers weren't searched for, and may lie lower. Thresholds of attachment aren't checked against measurements."], "members": [{"member": "e⁻ + Ir(hfac) → Ir⁻ + hfac", "ωB97M-V": 1.95, "PBE0-D3(BJ)": 2.03, "r²SCAN-D4": 2.15, "B2GP-PLYP-D3(BJ)": 2.23}, {"member": "e⁻ + Ir(hfac)(C2H4) → Ir(C2H4)⁻ + hfac", "note": "The triplet of Ir(C2H4)⁻ lies too close to its singlet to be sure of its spin. In ωB97M-V, Ir(C2H4)⁻ is a mixture of spins (⟨S²⟩ is 0.20, against 0.00 for a pure singlet), and no energy is corrected for that.", "ωB97M-V": 3.43, "PBE0-D3(BJ)": 3.33, "r²SCAN-D4": 3.36, "B2GP-PLYP-D3(BJ)": 3.67}, {"member": "e⁻ + Ir(hfac)(C2H4)2 → Ir(C2H4)2⁻ + hfac", "ωB97M-V": 3.32, "PBE0-D3(BJ)": 3.26, "r²SCAN-D4": 3.32, "B2GP-PLYP-D3(BJ)": 3.46}], "agreement": {"margin": 0.05, "all methods": {"on_each_member's_sign": {"agree": 3, "disagree": 0}, "on_each_pair's_order": {"agree": 2, "disagree": 0, "too_close_to_tell": 1}}, "PBE0-D3(BJ) against ωB97M-V": {"on_each_member's_sign": {"agree": 3, "disagree": 0}, "on_each_pair's_order": {"agree": 3, "disagree": 0}, "mean_difference": -0.0267, "mean_absolute_difference_as_percent_of_the_mean_size": 2.8, "mean_absolute_difference_in_changes_between_members_as_percent_of_their_mean_size": 12.2}, "r²SCAN-D4 against ωB97M-V": {"on_each_member's_sign": {"agree": 3, "disagree": 0}, "on_each_pair's_order": {"agree": 2, "disagree": 0, "too_close_to_tell": 1}, "mean_difference": 0.0433, "mean_absolute_difference_as_percent_of_the_mean_size": 3.1, "mean_absolute_difference_in_changes_between_members_as_percent_of_their_mean_size": 18.2}, "B2GP-PLYP-D3(BJ) against ωB97M-V": {"on_each_member's_sign": {"agree": 3, "disagree": 0}, "on_each_pair's_order": {"agree": 3, "disagree": 0}, "mean_difference": 0.22, "mean_absolute_difference_as_percent_of_the_mean_size": 7.6, "mean_absolute_difference_in_changes_between_members_as_percent_of_their_mean_size": 9.5}}}]}